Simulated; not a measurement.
{"formula": "NbRh2Au", "space_group": "P4/mmm", "property": "optical response and colour of a metal", "method": {"name": "r²SCAN", "program": "dft", "known_error": "In our tests on 21 metals, its reflectance near 633 nm missed the measured one by 4 percentage points in the median, but by 19 to 28 in copper, TiN and AuAl₂, and in an earlier test by 38 in VN."}, "notes": ["The spectrum is that of independent particles, without local fields or spin–orbit coupling. The free electrons' damping isn't calculated, but taken as 0.1 eV. The transitions between bands are smeared by 0.1 eV, and their lifetimes, which would smooth peaks and dips, are left out.", "A reflectance is a flat surface's at normal incidence, and the colour is that of its mirror reflection in daylight. They and ε are means over polarisations. The film is free-standing and has that mean ε, and the sunlight is AM1.5G. The sphere is far smaller than the wavelength, and a value for a range is a mean over photon energy.", "r²SCAN puts the filled d bands of Au too high, so any transitions from them begin too low, in a true metal by some tenths of an eV.", "The lowest plasmon is taken as the first energy at which ε₁ rises through zero with an ε₂ under 2, or under 5 if that zero is sharp. The strongest peak of energy loss can lie far higher. Over 8 eV ε₁ often grazes zero, so the plasmon can be many eV wide, and another zero could have counted. Its energy hasn't been tested against measurement."], "structure": {"cell": {"a": 4.051, "c": 3.734}, "sites": [["Nb", "1a", 0, 0, 0], ["Rh", "2e", 0, 0.5, 0.5], ["Au", "1c", 0.5, 0.5, 0]], "relaxed_in": "r²SCAN", "starting_structure": "a calculated one from the Alexandria database"}, "values": {"unscreened_plasma_energy_of_free_electrons_eV": 3.26, "least_unscreened_plasma_energy_over_polarisations_eV": 3.0, "polarisation_of_plasmon_and_onset": "across c", "lowest_plasmon_eV": 12.43, "interband_onset_eV": null, "reflectance_percent": {"450 nm": 65, "550 nm": 65, "633 nm": 64, "650 nm": 64}, "permittivity_at_633_nm": {"ε1": 13, "ε2": 48}, "interband_ε2": {"0.5 eV": 25, "0.75 eV": 30, "1 eV": 41, "1.25 eV": 41, "1.5 eV": 41, "2 eV": 47, "3 eV": 32, "5 eV": 6.7}, "colour_CIELAB": {"L*": 84, "a*": 0, "b*": -1, "C*": 1}, "sunlight_absorbed_by_an_opaque_piece_percent": 37, "daylight_through_a_10_nm_film_percent": 8, "width_of_hyperbolic_range_eV": 0.0, "absorption_of_a_small_sphere_in_water_um2_per_um3": {"400 to 700 nm": 6.4, "700 to 1350 nm": 2.2}, "mean_interband_ε2_from_800_to_2500_nm": 37}, "ground_state": {"method": "r²SCAN", "program": "dft", "energy_above_hull_meV_per_atom": 48, "magnetic_order": "none"}, "notes_on_the_results": {"notes": ["The free electrons' plasma energy is 3.26 eV (3.4 across c and 3.0 along c). The plasmon is given for light polarised across c, where the crystal conducts best. That polarisation's ε₁ first rises through zero at 0.44 eV, but with an ε₂ of 38 that is too damped to count as a plasmon. The lowest zero that is sharp, or has little loss, is the plasmon at 12.43 eV.", "Up to 8 eV, the mean ε₂ of the transitions between bands has a local peak of 48 at 1.9 eV. For light polarised across c, the ε₂ of the transitions between bands is already over 1 at 0.3 eV, the lowest energy that is looked at, so no onset is given. A clear window, in which it stays under 1 just above the plasmon, is looked for only where the plasmon lies under 5 eV.", "At 633 nm, depending on the polarisation, it reflects 63% across c and 66% along c, a contrast of 4 points by the unrounded values.", "The absorption of a small sphere of it in water has no strong, clear peak between 0.5 and 5 eV, but rises to 67 μm² per μm³ by 5 eV. The sphere's plasmon needs ε₁ near −3.5 and a small ε₂.", "From 2.26 eV to 2.51 eV, ε₁ is negative for one polarisation and positive for another, and that is the widest of several such stretches. But to count as hyperbolic it has to be larger in size than ε₂ in both, and no such range is 0.05 eV wide. Within that stretch it comes nearest at 2.34 eV, where ε is 3.5 + 39i across c and −5.3 + 53i along c."]}, "run_times": {"this_property": ["r²SCAN single point with independent-particle optics (4 atoms, 972 k-points, 70 bands, k·p interpolation between the k-points): 34 s on 4 vCPUs (Intel Xeon)."]}}